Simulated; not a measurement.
{"formula": "Mg6MnCrO8", "space_group": "P4/mmm", "property": "magnetocrystalline anisotropy and orbital moments", "method": {"name": "r²SCAN with spin–orbit coupling, by second variation with a local stand-in for r²SCAN's exchange–correlation kernel in the spins' response", "program": "dft", "known_error": "On 20 ferromagnetic metals in our tests, given their measured structures and orders, it had the measured easy direction for 15 and the anisotropy constant within a factor of two for 10, but another order can reverse its sign."}, "notes": ["These values belong to the calculated collinear order, which may well not be the real one, and another order would have others.", "The finest k-mesh has 1,728 points, with 94 empty bands and a smearing of 0.1 eV.", "An element's sites are numbered as they come in the structure.", "The remaining notes are on the crystal's structure and ground state.", "r²SCAN+U can choose the wrong magnetic order, or give one to a crystal that really has none."], "caution": "The crystal's structure or ground state is in some doubt; see the notes after the results.", "structure": {"cell": {"a": 4.295, "c": 8.453}, "sites": [["Mg", "1a", 0, 0, 0], ["Mg", "1b", 0, 0, 0.5], ["Mg", "4i", 0, 0.5, 0.2525], ["Mn", "1c", 0.5, 0.5, 0], ["Cr", "1d", 0.5, 0.5, 0.5], ["O", "2e", 0, 0.5, 0.5], ["O", "2f", 0, 0.5, 0], ["O", "2g", 0, 0, 0.2497], ["O", "2h", 0.5, 0.5, 0.2547]], "relaxed_in": "r²SCAN+U (U = 1.7 eV on Mn and 1 eV on Cr)", "starting_structure": "a calculated one from the Materials Project"}, "values": {"anisotropy_constant_MJ_per_m3": null}, "ground_state": {"method": "r²SCAN+U", "program": "dft", "energy_above_hull_meV_per_atom": 98, "magnetic_order": "ferromagnetic"}, "notes_on_the_results": {"notes": ["None of the figures below is given as a value, since it is an oxide or a halide that comes out as a metal, which is often false and then spoils the anisotropy.", "Spin–orbit coupling is added to the collinear state by second variation. In r²SCAN the spin moments within atomic spheres are Mn 4.14, Cr 3.17, O1 0.04, O2 0.10, O4 0.06 μB. This calculation leaves out the U, so its moments and gap differ from the ground state's. The net spin moment gives μ₀M = 0.67 T. The magnetic atoms are taken to be those of Mn and Cr.", "The spins come out lying in the plane at right angles to c. Along c they cost 0.084 meV per magnetic atom more, so K = −0.173 MJ/m³, to within about 0.004 from the k-points and their smearing.", "Orbital moments within atomic spheres, in second variation, with the spins along c and then along a, and positive where parallel to the atom's spin: Cr −0.014 and −0.022 μB.", "The remaining notes are on the crystal's structure and ground state.", "Another structure of this formula, one from the Materials Project in space group P4/mmm too but with its atoms arranged differently, lies 6 meV per atom below the crystal.", "The lowest calculated mixture of competing phases rests on the fitted energy of Mn, with which that metal's compounds are usually off by 0.1 eV for each of its atoms, and seldom by over 0.3. Alloys and other metal-rich compounds of Mn are left out in r²SCAN+U, and one of them might lower the mixture.", "The Cr ions lie on a symmetry axis and, by a rough count from the net moment, may have their d level partly filled, and no run started from a Jahn–Teller distortion that alternates from ion to ion. So r²SCAN+U could have missed a gap that needs such a distortion, or an order of the orbitals or charges.", "The crystal comes out as a metal with its U, which suits insulators: a U favours moments, and an order of charges or orbitals that would open a gap can be missed."]}, "run_times": {"this_property": ["r²SCAN single point with force-theorem magnetic anisotropy, 2 runs (16 atoms, 216 k-points, spin-polarised): 29 s and 54 s (1,728-point k-mesh for the non-self-consistent bands) on 16 vCPUs (AMD EPYC).", "pymatgen, Ewald sums of magnetic dipoles: 1 s on 4 vCPUs (AMD EPYC).", "Together these used 22 vCPU-minutes."]}}